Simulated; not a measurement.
{"material": "amorphous SiO₂/largely crystalline HfO₂ with an oxide layer of 75% Tc and 25% Na", "family": "dipole layers between amorphous silica and largely crystalline hafnia", "design": {"dopant": "Na", "codopant": "Tc", "share": 75}, "added_cations_1e14_per_cm2": {"Na": 1.81, "Tc": 5.44}, "method": "Learned potentials made this structure. NEP89 quenched the two films, and PET-MAD relaxed them, and then, with every mass set to 25 u, melted the middle of the stack at 5000 K, held it at 3200 K for 4.5 ps, cooled it to 1400 K in 9 ps and then to 100 K, and relaxed it. r²SCAN at 500 eV (PAW, Γ point, dipole correction) then relaxed it for up to 12 steps, towards 0.12 eV/Å. Atoms tagged 0 stayed where the potentials put them, and those tagged 2 moved as one body. The undoped stacks' and crystalline oxides' values were calculated beforehand in the DFT code, with the same PAW files. A threshold shift is the vacuum step of a blank, which is the same stack with a layer of HfO₂, less this stack's. In trials with Tc alone, no chain of bonds joined the silica to the hafnia in 8 of 11 cells. The shift of such a cell is that of two separate faces with the oxide between them, and not of a bonded gate stack.", "check_against_measurements": "This method missed its check: for six elements, differences between mean shifts were 0.32 V off, where 0.25 was allowed and predicting no change gives 0.44. That supports a large change's direction, and not its size. The other quantities are unchecked. No measured shift was compared for Na. No measured shift was compared for Tc.", "limits": "There is no silicon channel, gate metal or fixed charge, and the layer was put at the interface by hand. The potentials have no explicit long-range electrostatics. PET-MAD's energies favour large dipoles more than r²SCAN's do, so it probably exaggerates differences between layers. The slab's free faces can set its gap. The melt's height is fixed by an assumed volume for each oxide, which the added thickness mostly repeats.", "note": "This is one small glass. Its step scatters from glass to glass by 0.6 to 1.2 V, depending on the layer, so only the mean of many is a prediction. A state's shares are as the DFT code divides it among the atoms, and another division would give other shares.", "zero_of_the_shifts": "The blank only adds HfO₂ to HfO₂, which should shift nothing, yet its vacuum step lies 0.26 ± 0.05 V from that of the stack with no layer, for an unknown cause. So the zero of these shifts is unsure by about that much, and those from the blank were mostly more negative than the measured ones.", "r2SCAN": {"vacuum_step_hafnia_less_silica_eV": -0.274, "slab_gap_eV": 1.284, "highest_filled_state_shares": {"O": 0.95, "Si": 0.0, "Hf": 0.05, "Tc": 0.0, "Na": 0.0}, "lowest_empty_state_shares": {"O": 0.5, "Si": 0.01, "Hf": 0.01, "Tc": 0.49, "Na": 0.0}, "threshold_shift_V": -0.817, "largest_force_left_eV_per_angstrom": 0.406, "dopants": {"Na": {"effective_coordination_number": 4.42, "oxygen_bond_angstrom": 2.392, "share_of_its_oxygens_on_Si": 0.0, "share_of_its_oxygens_on_Hf": 0.78}, "Tc": {"effective_coordination_number": 3.9, "oxygen_bond_angstrom": 1.71, "share_of_its_oxygens_on_Si": 0.08, "share_of_its_oxygens_on_Hf": 0.33}}, "Si_O_Si_bridges": 47, "oxygens_on_one_Si": 2, "O_O_bonds": 0}, "structure_from_the_learned_potentials": {"cell_angstrom": [10.5, 10.5, 32.0], "elements": "O O O Si O O Si Si O O O O O O Si O O Si Si O O O Si O O Si Si Si Si O O O Si Si O O O O O O O O O Si O Si O O O O O O Si Si Si O Si O Si O Si O O Si O Si Si O O O O O O O Hf Hf O O O Hf O O O Hf O Hf Hf O O O O Hf O Hf O O Hf O Hf O Hf O O Hf O Hf O O O O O O Hf O O O O Hf Hf Hf O O O O O Hf O Hf O O O Hf Hf Hf O O Hf O Hf O O O O O O Tc O O O O O O Tc Na O O Tc O Na O O O Tc O O O O O O O O Tc Tc O", "tags": "010101000100110001111001111100000010100001110011001100111000000011110011212111122111122221111111211112222122122221112211222111121211211221221121111111111111111111111111111111", "positions_angstrom": [[1.491, 1.993, 9.072], [2.21, 4.243, 10.426], [9.067, 2.102, 5.566], [4.326, 9.698, 13.067], [9.126, 8.83, 7.723], [6.25, 10.444, 16.467], [10.117, 4.784, 8.447], [3.852, 3.66, 6.735], [1.049, 8.034, 7.79], [3.84, 0.711, 12.81], [8.272, 7.332, 5.723], [5.706, 0.946, 8.293], [7.313, 2.132, 10.029], [0.402, 10.067, 9.41], [5.2, 6.271, 7.349], [8.322, 10.027, 5.528], [3.523, 3.583, 8.295], [0.7, 0.997, 10.103], [2.023, 4.472, 12.024], [0.464, 4.325, 12.424], [8.087, 8.414, 11.679], [2.605, 4.09, 5.822], [10.39, 8.672, 8.726], [1.606, 0.932, 11.47], [9.144, 6.181, 11.998], [8.416, 2.15, 11.199], [6.66, 9.043, 11.118], [9.655, 4.725, 11.587], [1.323, 4.971, 6.197], [8.034, 4.657, 5.92], [4.728, 7.453, 6.343], [4.507, 6.543, 8.797], [7.152, 0.854, 9.044], [3.943, 8.838, 6.639], [2.745, 7.783, 10.408], [4.949, 4.838, 6.645], [10.03, 4.724, 10.019], [9.481, 3.463, 7.743], [6.614, 1.457, 5.847], [8.233, 0.871, 7.825], [0.058, 4.29, 5.457], [7.237, 10.098, 10.033], [2.747, 3.163, 12.713], [4.06, 7.935, 9.467], [1.112, 4.947, 7.825], [1.286, 8.006, 6.178], [9.803, 1.661, 10.552], [3.69, 2.112, 10.518], [4.82, 10.1, 6.212], [6.773, 6.34, 7.61], [8.5, 3.634, 11.828], [9.887, 7.693, 9.893], [9.26, 3.594, 6.126], [5.319, 1.043, 6.702], [2.727, 2.991, 9.524], [3.161, 8.6, 12.76], [2.964, 1.731, 11.929], [9.29, 6.03, 7.808], [9.034, 8.709, 6.099], [0.013, 8.662, 5.449], [8.076, 6.075, 6.726], [2.578, 8.879, 5.789], [1.52, 6.485, 5.7], [8.101, 0.973, 6.202], [5.432, 8.324, 10.29], [2.176, 7.581, 11.926], [9.548, 7.648, 11.466], [0.573, 7.983, 12.094], [3.565, 8.89, 8.218], [4.25, 2.17, 6.306], [4.501, 9.554, 14.705], [8.026, 1.176, 12.457], [6.902, 5.362, 25.844], [6.508, 5.121, 17.448], [4.189, 5.6, 25.944], [6.579, 7.094, 20.557], [8.56, 6.605, 16.113], [1.971, 9.176, 15.824], [10.469, 1.67, 13.875], [4.306, 1.697, 25.984], [8.213, 0.248, 25.986], [0.312, 8.659, 20.56], [8.332, 7.566, 21.512], [9.071, 5.504, 22.158], [10.144, 4.506, 16.641], [6.971, 7.29, 25.158], [1.407, 3.556, 24.375], [5.268, 7.312, 26.377], [10.487, 3.48, 25.963], [5.401, 7.054, 22.188], [7.69, 3.904, 22.847], [4.77, 9.142, 22.277], [2.654, 6.681, 22.974], [1.538, 7.155, 21.309], [8.261, 1.339, 23.651], [3.434, 9.554, 23.791], [9.564, 9.07, 25.779], [0.124, 5.742, 20.775], [1.306, 3.927, 20.897], [3.807, 0.195, 21.16], [8.483, 2.124, 21.846], [8.03, 8.048, 26.551], [8.316, 6.173, 24.013], [9.18, 5.099, 25.538], [5.697, 1.946, 24.551], [3.776, 9.515, 19.436], [2.72, 2.106, 24.902], [4.9, 5.387, 24.129], [7.763, 5.258, 20.514], [2.335, 5.012, 25.381], [2.984, 10.489, 26.143], [8.489, 9.003, 24.069], [6.391, 3.868, 24.396], [4.029, 8.573, 17.537], [0.13, 7.296, 22.833], [9.905, 3.472, 21.554], [10.263, 6.759, 26.024], [4.179, 8.926, 25.613], [4.087, 5.381, 22.078], [1.004, 0.346, 20.625], [4.637, 3.647, 26.458], [5.497, 0.007, 26.104], [8.024, 3.287, 25.442], [5.657, 8.841, 20.294], [6.925, 2.331, 20.577], [6.541, 4.024, 19.364], [3.202, 8.231, 20.83], [9.391, 1.792, 25.32], [3.398, 6.987, 15.292], [0.212, 0.342, 25.931], [2.292, 4.086, 22.644], [9.629, 8.996, 22.242], [6.833, 0.107, 24.478], [4.942, 1.918, 21.103], [6.028, 0.244, 22.468], [2.883, 7.34, 25.839], [1.693, 0.21, 24.41], [4.722, 3.134, 19.562], [1.299, 6.817, 24.632], [5.804, 8.761, 24.21], [0.368, 1.844, 23.862], [10.46, 5.004, 23.888], [0.841, 8.786, 24.747], [2.664, 5.48, 20.553], [1.047, 10.112, 22.537], [0.941, 5.623, 16.369], [7.406, 7.518, 18.473], [8.603, 10.498, 15.025], [10.263, 1.977, 16.723], [6.566, 2.499, 17.608], [2.455, 6.016, 12.355], [0.724, 6.388, 14.882], [6.533, 0.793, 17.883], [3.49, 4.882, 18.482], [8.135, 2.719, 14.915], [1.973, 2.066, 20.814], [7.109, 6.691, 16.949], [4.918, 3.506, 22.308], [9.756, 7.349, 19.048], [8.646, 3.559, 18.587], [10.295, 1.566, 19.324], [5.138, 0.584, 18.956], [8.83, 1.403, 14.13], [5.317, 5.592, 19.997], [5.806, 9.52, 12.435], [2.424, 4.772, 16.392], [5.982, 7.475, 15.964], [2.021, 10.218, 19.046], [1.085, 3.763, 18.714], [0.988, 6.804, 17.639], [9.377, 0.355, 21.342], [10.164, 2.841, 18.158], [3.512, 8.552, 15.856], [7.97, 0.247, 18.573]]}, "structure_after_r2SCAN": {"cell_angstrom": [10.5, 10.5, 32.0], "elements": "O O O Si O O Si Si O O O O O O Si O O Si Si O O O Si O O Si Si Si Si O O O Si Si O O O O O O O O O Si O Si O O O O O O Si Si Si O Si O Si O Si O O Si O Si Si O O O O O O O Hf Hf O O O Hf O O O Hf O Hf Hf O O O O Hf O Hf O O Hf O Hf O Hf O O Hf O Hf O O O O O O Hf O O O O Hf Hf Hf O O O O O Hf O Hf O O O Hf Hf Hf O O Hf O Hf O O O O O O Tc O O O O O O Tc Na O O Tc O Na O O O Tc O O O O O O O O Tc Tc O", "tags": "010101000100110001111001111100000010100001110011001100111000000011110011212111122111122221111111211112222122122221112211222111121211211221221121111111111111111111111111111111", "positions_angstrom": [[1.491, 1.993, 9.072], [2.225, 4.228, 10.43], [9.067, 2.102, 5.566], [4.345, 9.661, 13.109], [9.126, 8.83, 7.723], [6.016, 11.23, 16.109], [10.117, 4.784, 8.447], [3.852, 3.66, 6.735], [1.049, 8.034, 7.79], [3.838, 0.668, 12.824], [8.272, 7.332, 5.723], [5.706, 0.946, 8.293], [7.326, 2.118, 10.047], [0.397, 10.069, 9.401], [5.2, 6.271, 7.349], [8.322, 10.027, 5.528], [3.523, 3.583, 8.295], [0.706, 0.992, 10.104], [2.034, 4.449, 12.03], [0.472, 4.295, 12.413], [8.105, 8.413, 11.663], [2.605, 4.09, 5.822], [10.39, 8.672, 8.726], [1.625, 0.904, 11.454], [9.162, 6.173, 11.994], [8.425, 2.135, 11.226], [6.668, 9.035, 11.111], [9.661, 4.71, 11.59], [1.323, 4.971, 6.197], [8.034, 4.657, 5.92], [4.728, 7.453, 6.343], [4.507, 6.543, 8.797], [7.152, 0.854, 9.044], [3.943, 8.838, 6.639], [2.764, 7.789, 10.427], [4.949, 4.838, 6.645], [10.026, 4.713, 10.018], [9.481, 3.463, 7.743], [6.614, 1.457, 5.847], [8.233, 0.871, 7.825], [0.058, 4.29, 5.457], [7.242, 10.085, 10.018], [2.751, 3.134, 12.712], [4.065, 7.937, 9.47], [1.112, 4.947, 7.825], [1.286, 8.006, 6.178], [9.814, 1.651, 10.579], [3.699, 2.091, 10.519], [4.82, 10.1, 6.212], [6.773, 6.34, 7.61], [8.508, 3.62, 11.848], [9.909, 7.687, 9.896], [9.26, 3.594, 6.126], [5.319, 1.043, 6.702], [2.738, 2.978, 9.53], [3.183, 8.556, 12.808], [2.98, 1.697, 11.937], [9.29, 6.03, 7.808], [9.034, 8.709, 6.099], [0.013, 8.662, 5.449], [8.076, 6.075, 6.726], [2.578, 8.879, 5.789], [1.52, 6.485, 5.7], [8.101, 0.973, 6.202], [5.442, 8.324, 10.275], [2.195, 7.568, 11.946], [9.566, 7.642, 11.47], [0.59, 7.972, 12.1], [3.565, 8.89, 8.218], [4.25, 2.17, 6.306], [4.582, 9.504, 14.737], [8.038, 1.144, 12.475], [7.077, 5.407, 26.24], [6.485, 5.323, 17.95], [4.365, 5.644, 26.34], [6.759, 7.121, 20.969], [8.63, 6.528, 16.523], [2.046, 9.21, 15.87], [10.514, 1.242, 13.933], [4.482, 1.742, 26.379], [8.389, 0.293, 26.382], [0.458, 8.672, 20.934], [8.483, 7.607, 21.936], [9.288, 5.573, 22.558], [10.386, 4.564, 16.991], [7.147, 7.335, 25.553], [1.583, 3.6, 24.771], [5.444, 7.357, 26.773], [10.663, 3.525, 26.359], [5.55, 7.134, 22.576], [7.966, 3.947, 23.275], [4.91, 9.172, 22.637], [2.85, 6.734, 23.361], [1.762, 7.228, 21.7], [8.436, 1.369, 24.063], [3.619, 9.647, 24.163], [9.74, 9.115, 26.175], [0.358, 5.82, 21.147], [1.519, 3.994, 21.279], [4.148, 0.348, 21.417], [8.838, 2.202, 22.326], [8.206, 8.093, 26.946], [8.492, 6.217, 24.409], [9.355, 5.144, 25.934], [5.872, 1.991, 24.946], [3.994, 9.675, 19.77], [2.896, 2.151, 25.298], [5.076, 5.432, 24.525], [8.01, 5.31, 20.875], [2.511, 5.057, 25.777], [3.16, 10.534, 26.539], [8.664, 9.048, 24.464], [6.567, 3.913, 24.792], [4.074, 8.857, 17.684], [0.316, 7.336, 23.216], [10.156, 3.608, 21.963], [10.438, 6.804, 26.419], [4.355, 8.971, 26.009], [4.293, 5.387, 22.497], [1.087, 0.312, 20.958], [4.812, 3.692, 26.854], [5.673, 0.052, 26.5], [8.2, 3.332, 25.838], [5.827, 8.848, 20.618], [7.306, 2.376, 21.038], [6.792, 4.017, 19.818], [3.355, 8.417, 21.216], [9.567, 1.836, 25.716], [3.583, 7.023, 15.668], [0.388, 0.387, 26.327], [2.534, 4.086, 23.024], [9.797, 9.016, 22.655], [7.009, 0.152, 24.874], [5.387, 1.937, 21.72], [6.237, 0.256, 22.866], [3.058, 7.385, 26.235], [1.869, 0.255, 24.806], [5.034, 3.037, 20.127], [1.475, 6.862, 25.028], [5.98, 8.806, 24.606], [0.509, 1.906, 24.225], [10.669, 5.069, 24.294], [1.017, 8.831, 25.142], [2.898, 5.546, 20.931], [1.226, 10.139, 22.911], [1.186, 5.644, 16.653], [7.674, 7.594, 18.912], [8.596, 9.929, 14.708], [10.505, 2.052, 16.981], [6.573, 2.784, 17.937], [2.46, 5.996, 12.348], [1.03, 6.185, 15.062], [6.535, 1.082, 17.665], [3.773, 4.654, 18.931], [8.256, 2.125, 15.219], [1.922, 2.067, 21.204], [7.239, 6.8, 17.414], [5.251, 3.564, 22.85], [10.001, 7.257, 19.426], [8.827, 3.59, 18.849], [10.361, 1.48, 19.562], [5.367, 0.479, 18.813], [8.866, 0.99, 14.143], [5.539, 5.538, 20.525], [5.812, 9.499, 12.429], [2.664, 4.812, 16.884], [6.177, 7.723, 16.48], [2.207, 10.269, 19.4], [1.242, 3.688, 19.112], [1.116, 6.964, 17.76], [9.547, 0.373, 21.737], [10.339, 2.811, 18.463], [3.601, 8.649, 16.03], [8.036, 0.396, 17.972]]}, "run_times": ["melt and quench of 2 cells with the learned potential PET-MAD, 64 runs (174 atoms): 2,402 to 5,936 s each on 4 vCPUs (AMD EPYC, Intel Xeon).", "r²SCAN relaxation, 128 runs (174 atoms): 200 to 1,229 s each on 16 vCPUs (AMD EPYC, Intel Xeon).", "HSE06 single point, 3 runs (174 atoms): 1,116 to 1,695 s each on 16 vCPUs (Intel Xeon)."]}